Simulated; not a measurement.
{"title": "SnH₂* → Sn* + H₂(g), bridging the two atoms of one dimer (Ge and Ge) on Si(001)-2×1, with its top layer of Ge", "sort": "elimination from an adsorbed fragment", "process": "epitaxy on Si from the vapour, or its doping, pretreatment or contamination", "equation": "SnH₂* → Sn* + H₂(g)", "surface": "Si(001)-2×1, with its top layer of Ge: rows of dimers, eight to a cell. It is clean but for the reacting site. The site is the two atoms of one dimer (Ge and Ge), which the group bridges. In the equation, * marks a group on the surface.", "series": [{"series": "elimination from an adsorbed fragment, as the reaction changes (crystal: Si; face: (001)-2×1; cover of the other sites: none; top layers: with its top layer of Ge; bridging the two atoms of one dimer (Ge and Ge))", "what_changes": "the reaction", "here": "SnH₂* → Sn* + H₂(g)"}, {"series": "elimination from an adsorbed fragment, as the top layers change (reaction: SnH₂* → Sn* + H₂(g); crystal: Si; face: (001)-2×1; cover of the other sites: none; site: the two atoms of one dimer, bridged)", "what_changes": "the top layers", "here": "with its top layer of Ge, bridging the two atoms of one dimer (Ge and Ge)"}, {"series": "elimination from an adsorbed fragment, as the cover of the other sites changes (reaction: SnH₂* → Sn* + H₂(g); crystal: Si; face: (001)-2×1; top layers: with its top layer of Ge; bridging the two atoms of one dimer (Ge and Ge))", "what_changes": "the cover of the other sites", "here": "none"}, {"series": "elimination from an adsorbed fragment, as the site changes (reaction: SnH₂* → Sn* + H₂(g); crystal: Si; face: (001)-2×1; cover of the other sites: none; top layers: with its top layer of Ge)", "what_changes": "the site", "here": "bridging the two atoms of one dimer (Ge and Ge)"}], "method": {"slab": "The slab has 7 atomic layers, and was built at the bulk's r²SCAN+rVV10 lattice constants. Its lowest two layers are held, as is the underside's ending of H. The top's reconstruction and cover were chosen, and weren't tested against others. For this record DFT relaxed all but the 64 held atoms of the slab's 147 (SnGe₁₆Si₉₆H₃₄), in a periodic cell of 15.37 by 15.37 Å at 90° (2.36 nm²) that is 25 Å high.", "dft": "Plane-wave PAW DFT in our DFT code, with a cutoff of 510 eV (around which the plane waves fade out), the single k-point (0.25, 0.25), Gaussian smearing of 0.02 eV and a dipole correction. Each gas is one molecule in a box, at the same cutoff. Structures were converged on r²SCAN+rVV10's own forces, to 0.03 eV/Å unless a doubt says otherwise, by our optimiser, in which a learned potential only chooses the next point. Each energy is then a single point with a search for lower electronic states, magnetic ones included. The values in HSE06-D3(BJ), rev-vdW-DF2 and RPBE are such single points on r²SCAN+rVV10's structures, and not those methods' own minima or saddles. RPBE has no dispersion term, so can put a state that dispersion binds, as it does a large adsorbed molecule, far too high.", "search": "Paths were searched with the potential PET-MAD (PET-MAD-S 1.6, learned from r²SCAN without spin), with D3(BJ) added. From 2 choices of reacting atoms it relaxed 112 poses with the bonds half made, tried to climb from 16 of them to saddles, and drove the bonds from 10 other starts, and found 3 paths, repeats included. 3 of the lowest paths were then tried in DFT. The record gives one that runs downhill from the gas if there is one, and otherwise the lowest, preferring those without side reactions. Each saddle has a negative curvature in DFT, and was followed down on both sides. A lower path, or another reaction altogether, may exist.", "zero_point_terms": "They are harmonic, from the vibrations of 5 atoms at and around the reacting bonds, with all the others held. Each is for r²SCAN+rVV10's own states, and needn't suit a method whose value is between others.", "warnings": "The optimiser's points go through the program's interface for dynamics, which can warn of a trajectory's energy whenever the search jumps to an unrelated structure. A real change of electronic state at a given structure shows against its single point, and is then listed as a doubt."}, "known_errors": ["This sort of step hasn't been checked against measurements. Where 17 of our saddles' energies from the gas were set against experiments, mostly for small molecules on silicon and metals, r²SCAN+rVV10 was off by 0.38 eV on average (70% of their mean size), and too low in 16. On the same structures the error was 0.30 eV (55%) in rev-vdW-DF2, 0.28 eV (51%) in RPBE.", "In 94 random steps of this kind, a second search with two to four times the tries found a path more than 0.1 eV lower, or one with no barrier, in 6, where barriers averaged 1.0 eV. Six slower ones hadn't ended, and neither search can find a mechanism that wasn't among its routes.", "On our structures, mostly of non-metals, VASP's single points repeated 133 of r²SCAN+rVV10's barriers to 0.008 eV on average (1% of their mean size), and 159 reaction energies to 0.012 eV (1%). A finer k-mesh moved such values by under 0.01 eV on average (under 1%), and by 0.17 eV at most.", "Energies are electronic ones, extrapolated to no smearing, with no zero-point, thermal or entropy terms and no spin–orbit coupling. They hold for this slab and coverage, and the slab's size wasn't varied for this case."], "doubts": ["Some of these results are doubtful; see the notes after them."], "reacting_bonds": {"site_and_mechanism": "the group's H leaves with one of its own H atoms", "bonds_to_form": ["H147–H146"], "bonds_to_break": ["Sn145–H147", "Sn145–H146"]}, "outcome": "One saddle was found on the path.", "values": [{"quantity": "barrier", "definition": "The energy of the saddle less that of the path's start.", "eV": {"r²SCAN+rVV10": 0.84, "HSE06-D3(BJ)": 0.91, "rev-vdW-DF2": 0.77, "RPBE": 0.78}, "agreement": "The slab's 3 methods with dispersion span 0.14 eV, or 17% of r²SCAN+rVV10's value.", "zero_point_term_to_add_eV": {"r²SCAN+rVV10": -0.04}}, {"quantity": "reverse barrier", "definition": "The energy of the saddle less that of the path's end.", "eV": {"r²SCAN+rVV10": 0.88, "HSE06-D3(BJ)": 0.7, "rev-vdW-DF2": 0.94, "RPBE": 0.97}, "agreement": "The slab's 3 methods with dispersion span 0.24 eV, or 27% of r²SCAN+rVV10's value.", "zero_point_term_to_add_eV": {"r²SCAN+rVV10": -0.04}}, {"quantity": "reaction energy", "definition": "The energy of the products apart less that of the surface before the step. It's negative where the step releases energy. The surface after was relaxed from this path's end, and may not be in its lowest form.", "eV": {"r²SCAN+rVV10": -0.06, "HSE06-D3(BJ)": 0.17, "rev-vdW-DF2": -0.35, "RPBE": -0.38}, "agreement": "The slab's 3 methods with dispersion disagree on the sign, and span 0.52 eV. RPBE, without dispersion, has the same sign as r²SCAN+rVV10.", "zero_point_term_to_add_eV": {"r²SCAN+rVV10": -0.08}}, {"quantity": "reaction energy before anything leaves", "definition": "The energy of the path's end less that of the surface before the step.", "eV": {"r²SCAN+rVV10": -0.14, "HSE06-D3(BJ)": 0.05, "rev-vdW-DF2": -0.42, "RPBE": -0.35}, "agreement": "The slab's 3 methods with dispersion disagree on the sign, and span 0.47 eV, or 336% of r²SCAN+rVV10's value. RPBE, without dispersion, has the same sign as r²SCAN+rVV10.", "zero_point_term_to_add_eV": {"r²SCAN+rVV10": -0.02}}, {"quantity": "desorption energy of what leaves", "definition": "The energy of the products apart less that of the path's end. It includes the surface's relaxation afterwards, and no barrier to it was searched for.", "eV": {"r²SCAN+rVV10": 0.08, "HSE06-D3(BJ)": 0.12, "rev-vdW-DF2": 0.08, "RPBE": -0.03}, "agreement": "The slab's 3 methods with dispersion agree on the sign, and span 0.04 eV.", "zero_point_term_to_add_eV": {"r²SCAN+rVV10": -0.05}}], "rate_constants": {"about": "log₁₀ of rates in s⁻¹ over one saddle at one site, by harmonic transition-state theory. Each takes its method's energies, and r²SCAN+rVV10's quantum vibrations of the atoms that the zero-point terms cover, with those under 50 cm⁻¹ raised to that. The spread is that of the methods with dispersion. It isn't the whole error, since tunnelling, other paths, anharmonic motion and the other atoms' entropy are left out. None is given where a barrier is too low for the theory, or from a molecule that the method binds by under 3kT. They haven't been checked against measurements, and aren't rates of growth or etching.", "tables": [{"of": "From the path's start over the saddle.", "rates": [{"celsius": 400, "log10_per_second": {"r²SCAN+rVV10": 6.9, "HSE06-D3(BJ)": 6.4, "rev-vdW-DF2": 7.4, "RPBE": 7.4}, "spread_in_decades": 1.0}, {"celsius": 600, "log10_per_second": {"r²SCAN+rVV10": 8.3, "HSE06-D3(BJ)": 7.9, "rev-vdW-DF2": 8.7, "RPBE": 8.7}, "spread_in_decades": 0.8}, {"celsius": 800, "log10_per_second": {"r²SCAN+rVV10": 9.2, "HSE06-D3(BJ)": 8.9, "rev-vdW-DF2": 9.5, "RPBE": 9.5}, "spread_in_decades": 0.6}, {"celsius": 1000, "log10_per_second": {"r²SCAN+rVV10": 9.8, "HSE06-D3(BJ)": 9.5, "rev-vdW-DF2": 10.1, "RPBE": 10.0}, "spread_in_decades": 0.6}]}]}, "states": {"about": "All of these are r²SCAN+rVV10's, unless a key names another method. An atom's number is its place in the cell, and a bonded neighbour is any atom within about 1.3 times the sum of the covalent radii, which at a saddle can be a mere contact. Energies count from the surface before the step, with any arriving gas far away. An imaginary wavenumber is from DFT's curvature along a direction that the optimiser's model gave, so its size is a lower limit. Stiff vibrations are the harmonic ones above 1300 cm⁻¹, of the atoms around the reacting bonds alone. Bader's charges are left out where their basins were doubtful, and on a slab with covalent bonds between like atoms, where their signs can mislead. Löwdin's are on another scale, and are too positive by the electrons that their orbitals miss, as their mean shows. A slab's gap and edges are those of the whole thin slab at its k-points, surface states and underside included, so they aren't the material's own. Those points omit Γ, so they can overstate even the slab's gap, and serve only to compare states. Where a molecule has no bound empty level, its LUMO is a state of its box. The dipole is the whole cell's, and is positive where its positive end is on top.", "in_order": [{"state": "the surface before the step", "is": "a minimum", "energy_eV": 0.0, "lengths_Å": {"H147–H146": 2.83, "Sn145–H147": 1.71, "Sn145–H146": 1.71}, "stiff_vibrations_per_cm": [1878, 1905], "bonded_neighbours_Å": {"Sn145": "H146 1.71, H147 1.71, Ge12 2.59, Ge11 2.64", "H146": "Sn145 1.71", "H147": "Sn145 1.71"}, "loewdin_charges_e": {"Sn145": 0.49, "H146": -0.07, "H147": -0.07, "mean of all atoms": 0.04}, "gap_eV": {"r²SCAN+rVV10": 0.82, "HSE06-D3(BJ)": 1.19}, "band_edges_from_the_vacuum_eV": {"r²SCAN+rVV10": {"highest_filled": -5.14, "lowest_empty": -4.32}, "HSE06-D3(BJ)": {"highest_filled": -5.27, "lowest_empty": -4.08}}, "dipole_e_Å": 0.1}, {"state": "the path's start", "is": "a minimum", "energy_eV": -0.1, "lengths_Å": {"H147–H146": 2.77, "Sn145–H147": 1.79, "Sn145–H146": 2.15}, "stiff_vibrations_per_cm": [1548, 1641], "bonded_neighbours_Å": {"Sn145": "H147 1.79, H146 2.15, Ge11 2.75", "H146": "Ge15 1.64, Sn145 2.15", "H147": "Sn145 1.79"}, "loewdin_charges_e": {"Sn145": 0.35, "H146": -0.07, "H147": -0.14, "mean of all atoms": 0.04}, "gap_eV": {"r²SCAN+rVV10": 0.86, "HSE06-D3(BJ)": 1.24}, "dipole_e_Å": 0.09, "other_bonds_since_the_reactants": "Ge15–H146 formed, and Ge12–Sn145 parted"}, {"state": "the saddle", "is": "a saddle", "energy_eV": 0.74, "lengths_Å": {"H147–H146": 1.12, "Sn145–H147": 1.9, "Sn145–H146": 2.03}, "angles_deg": {"Sn145–H147–H146": 80, "Sn145–H146–H147": 67}, "imaginary_wavenumber_per_cm": 1102, "stiff_vibrations_per_cm": [1450], "bonded_neighbours_Å": {"Sn145": "H147 1.90, H146 2.03, Ge11 2.79, Ge15 3.01", "H146": "Ge15 1.90, Sn145 2.03", "H147": "Sn145 1.90"}, "loewdin_charges_e": {"Sn145": 0.34, "H146": 0.07, "H147": -0.05, "mean of all atoms": 0.04}, "gap_eV": {"r²SCAN+rVV10": 0.84, "HSE06-D3(BJ)": 1.21}, "dipole_e_Å": 0.19, "other_bonds_since_the_reactants": "Ge15–Sn145 and Ge15–H146 formed, and Ge12–Sn145 parted"}, {"state": "the path's end", "is": "a minimum", "energy_eV": -0.14, "lengths_Å": {"H147–H146": 0.75, "Sn145–H147": 5.62, "Sn145–H146": 5.51}, "stiff_vibrations_per_cm": [4347], "bonded_neighbours_Å": {"Sn145": "Ge12 2.82, Ge15 2.82, Ge16 2.86, Ge11 2.88", "H146": "H147 0.75", "H147": "H146 0.75"}, "loewdin_charges_e": {"Sn145": 0.35, "H146": 0.04, "H147": 0.05, "mean of all atoms": 0.04}, "gap_eV": {"r²SCAN+rVV10": 0.76, "HSE06-D3(BJ)": 1.03}, "dipole_e_Å": 0.12, "other_bonds_since_the_reactants": "Ge15–Sn145 and Ge16–Sn145 formed"}, {"state": "the surface after the step", "is": "a minimum", "bonded_neighbours_Å": {"Sn145": "Ge12 2.82, Ge15 2.83, Ge16 2.87, Ge11 2.87"}, "loewdin_charges_e": {"Sn145": 0.35, "mean of all atoms": 0.04}, "gap_eV": {"r²SCAN+rVV10": 0.74, "HSE06-D3(BJ)": 1.02}, "band_edges_from_the_vacuum_eV": {"r²SCAN+rVV10": {"highest_filled": -5.1, "lowest_empty": -4.35}, "HSE06-D3(BJ)": {"highest_filled": -5.16, "lowest_empty": -4.13}}, "dipole_e_Å": 0.1, "other_bonds_since_the_reactants": "Ge15–Sn145 and Ge16–Sn145 formed"}, {"state": "the leaving gas", "is": "a molecule of H₂", "lengths_Å": {"H147–H146": 0.74}, "stiff_vibrations_per_cm": [4430], "bonded_neighbours_Å": {"H146": "H147 0.74", "H147": "H146 0.74"}, "loewdin_charges_e": {"H146": 0.04, "H147": 0.04, "mean of all atoms": 0.04}, "homo_lumo_gap_eV": {"r²SCAN+rVV10": 10.91, "HSE06-D3(BJ)": 11.49}}]}, "structures": {"about": "Positions in Å of the reacting groups and the atoms that hold them, with the vacuum along +z. The slab is periodic in its plane, so two bonded atoms may be printed a cell apart. The minima and saddles are r²SCAN+rVV10's.", "the path's start": "Ge11 8.29 7.75 15.12; Ge12 10.71 7.70 14.58; Ge15 8.45 11.48 14.92; Ge16 10.97 11.50 15.44; Sn145 7.28 9.25 17.20; H146 7.70 11.17 16.34; H147 5.76 9.20 16.25", "the saddle": "Ge11 8.26 7.81 15.10; Ge12 10.69 7.72 14.56; Ge15 8.40 11.43 14.99; Ge16 10.95 11.51 15.43; Sn145 7.75 9.53 17.24; H146 6.87 10.84 15.96; H147 6.14 10.14 16.44", "the path's end": "Ge11 8.12 7.72 15.20; Ge12 10.77 7.83 14.90; Ge15 8.47 11.39 14.88; Ge16 11.11 11.50 15.19; Sn145 9.62 9.61 16.75; H146 4.26 8.37 17.06; H147 4.37 7.63 17.10"}, "notes_on_the_results": {"doubts": ["As relaxed, the path's start differs from the surface as it was built and described: it has gained 1 Ge–H bond and has lost 1 Ge–Sn bond."]}, "run_times": ["relaxations with the learned potential PET-MAD and D3(BJ) (147 atoms): 42 s on 8 vCPUs (AMD EPYC).", "r²SCAN+rVV10 relaxation in our DFT code, with the learned potential PET-MAD choosing the steps, 3 runs (145 to 147 atoms): 54 to 144 s each on 16 vCPUs (AMD EPYC, Intel Xeon).", "r²SCAN+rVV10 single point in our DFT code, with a search for lower electronic states, 7 runs (145 to 147 atoms): 144 to 690 s each on 16 vCPUs (AMD EPYC, Intel Xeon).", "search for the step's paths with the learned potential PET-MAD and D3(BJ) (147 atoms): 4,035 s on 16 vCPUs (AMD EPYC).", "r²SCAN+rVV10 search for saddles and their ends in our DFT code, with the learned potential PET-MAD choosing the steps (147 atoms): 3,788 s on 16 vCPUs (Intel Xeon).", "r²SCAN+rVV10 relaxation of a molecule in our DFT code, with the learned potential PET-MAD choosing the steps (2 atoms): 63 s on 8 vCPUs (Intel Xeon).", "r²SCAN+rVV10 single point of a molecule in our DFT code, with a search for lower electronic states (2 atoms): 82 s on 8 vCPUs (Intel Xeon).", "rev-vdW-DF2 single point of a molecule in our DFT code, with a search for lower electronic states (2 atoms): 29 s on 8 vCPUs (Intel Xeon).", "RPBE single point of a molecule in our DFT code, with a search for lower electronic states (2 atoms): 16 s on 8 vCPUs (Intel Xeon).", "HSE06-D3(BJ) single point of a molecule in our DFT code, with a search for lower electronic states (2 atoms): 45 s on 8 vCPUs (Intel Xeon).", "rev-vdW-DF2 single point in our DFT code, with a search for lower electronic states (147 atoms): 134 s on 16 vCPUs (Intel Xeon).", "RPBE single point in our DFT code, with a search for lower electronic states (147 atoms): 439 s on 16 vCPUs (Intel Xeon).", "HSE06-D3(BJ) single point in our DFT code, with a search for lower electronic states (147 atoms): 37 s on one H100.", "rev-vdW-DF2 single points on 4 structures in our DFT code, with a search for lower electronic states (147 atoms): 291 s on 16 vCPUs (AMD EPYC).", "RPBE single points on 4 structures in our DFT code, with a search for lower electronic states (147 atoms): 351 s on 16 vCPUs (AMD EPYC).", "HSE06-D3(BJ) single points on 4 structures in our DFT code, with a search for lower electronic states (147 atoms): 134 s on one H100.", "r²SCAN+rVV10 force constants by finite differences in our DFT code, 5 runs (145 to 147 atoms): 479 to 855 s each on 16 vCPUs (AMD EPYC, Intel Xeon).", "r²SCAN+rVV10 force constants by finite differences in our DFT code (2 atoms): 94 s on 8 vCPUs (Intel Xeon)."]}